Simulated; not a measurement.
{"formula": "Y2RuRhGa", "space_group": "Imm2", "property": "orbital make-up of the electronic states", "method": {"name": "r²SCAN, with Löwdin's projections of the states", "program": "our DFT code", "known_error": "In our tests on 61 crystals, our DFT code and VASP agreed within 0.05 eV on a centre and 1 point on a share nine times in ten, but another choice of orbitals often changes a share by 10 to 60% of itself, and typically moves a centre by 0.1 eV, or by 0.3 for an early metal's d and 0.7 for a metal's p."}, "notes": ["Our DFT code projects the states on free atoms' orbitals, made orthogonal by Löwdin's method, and our own script averages over energy, so counts and shares are approximate.", "A shell's centre is the mean energy of the middle 80% of its filled states, over all its element's atoms, and its marks are the means around their 10% and 90% points. Its count includes its share of the bonds, so a formally empty shell has one too.", "Energies are from the Fermi level, and states are counted down to −12 eV, or −17 for Y 4d, Ga 4s and Ga 4p. A shell may have gaps between its marks, so its centre is a mean and needn't be a level. Weight in a distant band can pull a mark far out, and the centre too.", "Densities of states are of both spins, and are converged to about 5%, except beside narrow peaks and in dips. Those at the Fermi level are averaged over about 0.1 eV, so beside a steep edge they take in its tail.", "The rest of the states lies in shells that aren't named, such as most elements' outer s, or in no orbital, as between the atoms. Most metals' empty p shells aren't projected on, so their neighbours' counts and shares take in part of that weight.", "The d shell of Y is wide enough to take in part of the neighbours' states, so its weight in the filled states and at the Fermi level can be too high."], "values": {"filled_shells": {"Y 4d": {"electrons_per_atom": 1.9, "centre_eV": -2.28, "lower_mark_eV": -4.7, "upper_mark_eV": -0.5}, "Ru 4d": {"electrons_per_atom": 7.5, "centre_eV": -1.89, "lower_mark_eV": -3.4, "upper_mark_eV": -0.7}, "Rh 4d": {"electrons_per_atom": 8.4, "centre_eV": -2.45, "lower_mark_eV": -3.6, "upper_mark_eV": -1.1}, "Ga 4s": {"electrons_per_atom": 1.2, "centre_eV": -7.01, "lower_mark_eV": -7.8, "upper_mark_eV": -3.0}, "Ga 4p": {"electrons_per_atom": 2.1, "centre_eV": -3.0, "lower_mark_eV": -4.3, "upper_mark_eV": -0.8}}, "states_at_the_fermi_level_per_eV_per_atom": 0.53, "mean_states_per_eV_per_atom_in_ranges_from_the_fermi_level": {"−1.5 to 0 eV": 0.79, "−0.3 to 0 eV": 0.56, "0 to 0.3 eV": 0.49, "0 to 1.5 eV": 0.69}, "shares_at_the_fermi_level_percent": {"Y 4d": 34, "Ru 4d": 23, "Ga 4p": 15, "Rh 4d": 12, "Ga 4s": 1, "the rest": 14}, "states_at_the_fermi_level_per_eV_per_atom_of_its_element": {"Y 4d": 0.45, "Ru 4d": 0.61, "Rh 4d": 0.32, "Ga 4s": 0.038, "Ga 4p": 0.39}}, "structure": {"cell": {"a": 4.037, "b": 8.389, "c": 5.884}, "sites": [["Y", "4d", 0, 0.298, 0], ["Ru", "2a", 0, 0, 0.2624], ["Rh", "2a", 0, 0, 0.7395], ["Ga", "2b", 0, 0.5, 0.5082]], "relaxed_in": "r²SCAN", "starting_structure": "a calculated one from the Open Quantum Materials Database"}, "ground_state": {"method": "r²SCAN", "program": "our DFT code", "energy_above_hull_meV_per_atom": 1, "magnetic_order": "none"}, "notes_on_the_results": {"notes": ["Within 1.5 eV of the Fermi level the density of states, per eV and atom and averaged over about 0.1 eV, is highest (1.56) at the lower end of that range. Within 1.5 eV of the Fermi level it is lowest (0.48) at +0.20 eV."]}, "run_times": {"this_property": ["Our DFT code, r²SCAN single point with density of states (5 atoms, 11×11×11 k-mesh, 20×20×20 k-mesh for the density of states): 44 s on 16 vCPUs (AMD EPYC)."]}}